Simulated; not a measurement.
{"material": "R-3m MoB₂(10-14) on P6₃/mmc AuSn(10-10)", "family": "joints between two conductors", "design": {"substrate": "AuSn", "film": "MoB2", "fit": 1}, "method": "One abrupt interface between two stoichiometric slabs in vacuum, at 0 K, with the film strained to the substrate. Indices are on the axes of each space group's standard setting. Each crystal was relaxed beforehand in r²SCAN+rVV10 in VASP. The learned potential PET-MAD ranked its faces and endings, and with D3 chose the arrangement, and but for magnetic metals and some other magnets set the film's thinning and inner displacements and each slab's far face, which DFT holds as they are. r²SCAN+rVV10 in our DFT code (PAW, 480 eV, dipole correction) relaxed up to 6 Å on each side of the interface, and the same atoms of each slab alone, for up to three pairs of endings. The values are those of the pair with the highest work of separation less the cost of its two cuts, which is the potential's less what the bare slabs gain in DFT.", "check_against_measurements": {"summary": "The works were compared with published values for 30 pairs. The 6 pairs of solid elements, whose values rest on estimated surface energies, were 0.27 J/m² off (root mean square), but the 24 of a metal on a carbide, nitride or boride, mostly measured as liquid drops and then raised by 28% (the median by which the solid metals' calculated surface energies exceed their liquids' measured surface tensions), were 1.3 J/m² too high on average, and their differences hardly beat predicting none (1.15 against 1.26 J/m²). The work functions of 41 faces, nearly all of elements, were 0.31 eV off, and 0.11 eV too low on average. Works between other compounds, and the distance, are unchecked. About a fifth of the library was added after this comparison: most of its magnets, ordered alloys and semimetals, every crystal of over 24 atoms, and those with Pr, Nd or a noble gas.", "properties": {"work of separation": {"bar": "missed, with an error in a change of 1.18 J/m², against a bar of 0.45 and 1.44 for predicting no change", "least_change_taken_as_resolved": "1.45 J/m²"}, "contact potential": {"bar": "missed, with an error in a change of 0.41 eV, against a bar of 0.30 and 0.82 for predicting no change", "least_change_taken_as_resolved": "0.45 eV"}}}, "warnings": ["Nothing tests how far the two crystals would react in time, or whether this interface could be grown. Other faces, endings or oxygen contents can give very different values."], "caution": "Some of these results are doubtful; see the notes after them.", "substrate": {"formula": "AuSn", "space_group": "P6_3/mmc", "lattice_lengths_A": [4.334, 4.334, 5.586], "face": "(10-10)", "cells_in_the_ending": 1, "outer_planes_before_relaxing": "Sn, Au₂ at 1.3 Å, Sn at 2.5 Å", "on_the_relaxed_bare_face": "each element's outermost atom lies at a depth of 0.0 Å for Sn and 1.1 Å for Au", "bare_work_function_eV": 4.4}, "film": {"formula": "MoB2", "space_group": "R-3m", "lattice_lengths_A": [3.009, 3.009, 20.905], "face": "(10-14)", "cells_in_the_ending": 1, "outer_planes_before_relaxing": "MoB₂, MoB₂ at 1.0 Å, MoB₂ at 2.4 Å", "on_the_relaxed_bare_face": "each element's outermost atom lies at a depth of 0.0 Å for B and 0.1 Å for Mo", "note": "The lattice lengths are the unstrained crystal's, and the bare levels the strained film's.", "bare_work_function_eV": 4.76}, "fit": "4 cells of MoB₂(10-14) on 4 of AuSn(10-10), with [12-3-1] along [1-210], in 96.8 Å² and 184 atoms; the film is strained by +4.0% and −0.6% in the plane and −0.6% along its normal", "values": {"work_of_separation_J_per_m2": 1.86, "shortest_distance_across_A": 2.17, "contact_potential_eV": 0.35}, "standard_errors": {}, "definitions": {"work_of_separation_J_per_m2": "The energy to part the interface into two relaxed slabs, with the film still strained.", "shortest_distance_across_A": "The shortest distance between an atom of the substrate and one of the film.", "contact_potential_eV": "The film's work function less the substrate's, on the bare faces that join."}, "search": ["the learned potential PET-MAD, with D3's dispersion, relaxed 32 placings, and has a work of separation of 1.93 J/m² for this one", "AuSn ends, before relaxing and in one cell of its face, in Sn, Au₂ at 1.3 Å, Sn at 2.5 Å", "MoB₂ ends, before relaxing and in one cell of its face, in MoB₂, MoB₂ at 1.0 Å, MoB₂ at 2.4 Å"], "other_endings": [], "bonding": "shortest distance across 2.17 Å (B–Au, the film's atom first); contacts within 1.17 times their covalent radii and 0.7 Å of both atoms' shortest: B–Au 5.2 per nm² at 2.17–2.31 Å, B–Sn 1.0 per nm² at 2.38 Å, Mo–Au 4.1 per nm² at 2.77–3.00 Å, Mo–Sn 6.2 per nm² at 2.81–3.27 Å", "structure": {"cell_A": [[-8.669, 0.0, 0.0], [-4.334, -11.171, 0.0], [0.0, 0.0, 38.4]], "symbols": "Sn Au Au Sn Sn Au Au Sn Sn Au Au Sn Sn Au Au Sn Sn Au Au Sn Sn Au Au Sn Sn Au Au Sn Sn Au Au Sn Sn Au Au Sn Sn Au Au Sn Sn Au Au Sn Sn Au Au Sn Sn Au Au Sn Sn Au Au Sn Sn Au Au Sn Sn Au Au Sn B Mo B B Mo B B Mo B B Mo B B Mo B B Mo B B Mo B B Mo B B Mo B B Mo B B Mo B B Mo B B Mo B B Mo B B Mo B B Mo B B Mo B B Mo B B Mo B B Mo B B Mo B B Mo B B Mo B B Mo B B Mo B B Mo B B Mo B B Mo B B Mo B B Mo B B Mo B B Mo B B Mo B B Mo B B Mo B B Mo B B Mo B B Mo B B Mo B B Mo B", "substrate_atoms": 64, "positions_from_the_learned_potential_A": [[-8.65, -4.19, 6.64], [-6.48, -5.6, 7.79], [-6.48, -2.79, 7.78], [-4.32, -1.4, 8.9], [-6.5, -4.19, 10.28], [-8.67, -5.59, 11.44], [-8.67, -2.79, 11.44], [-6.5, -1.4, 12.69], [-8.67, -4.19, 13.94], [-6.93, -5.5, 15.7], [-6.49, -2.86, 15.14], [-4.31, -1.46, 16.26], [-7.39, -4.08, 18.2], [-9.32, -5.51, 19.53], [-8.01, -1.74, 19.46], [-5.32, -1.88, 20.08], [-4.31, -4.19, 6.64], [-10.82, -5.6, 7.79], [-2.15, -2.79, 7.78], [-8.65, -1.4, 8.9], [-2.17, -4.19, 10.28], [-4.33, -5.59, 11.44], [-4.33, -2.79, 11.44], [-2.17, -1.4, 12.69], [-4.33, -4.19, 13.94], [-10.7, -5.69, 15.06], [-2.11, -2.82, 15.18], [-8.62, -1.5, 16.51], [-2.22, -4.32, 17.56], [-4.86, -5.0, 17.89], [-3.5, -3.95, 20.03], [-2.1, -1.64, 19.26], [-8.65, -9.78, 6.64], [-2.15, -0.01, 7.79], [-6.48, -8.37, 7.78], [-4.32, -6.98, 8.9], [-6.5, -9.77, 10.28], [-4.33, 0.0, 11.44], [-8.67, -8.38, 11.44], [-6.5, -6.98, 12.69], [-8.67, -9.77, 13.94], [-6.45, -11.16, 15.15], [-6.62, -8.26, 15.07], [-4.41, -6.82, 15.88], [-6.49, -9.56, 17.5], [-8.51, -11.09, 18.55], [-8.29, -8.38, 19.49], [-5.93, -6.98, 19.5], [-4.31, -9.78, 6.64], [-6.48, -0.01, 7.79], [-10.82, -8.37, 7.78], [-8.65, -6.98, 8.9], [-10.84, -9.77, 10.28], [-8.67, 0.0, 11.44], [-4.33, -8.38, 11.44], [-10.84, -6.98, 12.69], [-4.33, -9.77, 13.94], [-6.52, -0.03, 15.11], [-10.8, -8.49, 15.57], [-8.79, -7.15, 16.92], [-11.07, -10.49, 17.86], [-4.9, -10.3, 19.67], [-3.93, -8.25, 18.11], [-10.95, -7.72, 20.21], [-6.33, -2.78, 31.61], [-8.5, -1.98, 31.67], [-2.0, -1.19, 31.76], [-1.98, -2.78, 31.22], [-3.1, -4.78, 30.86], [-5.34, -4.01, 30.99], [-6.73, -4.52, 29.56], [-1.42, -0.98, 29.5], [-2.64, -3.02, 29.49], [-2.45, -4.55, 28.69], [-4.79, -3.81, 28.61], [-5.99, -5.85, 28.53], [-0.81, -0.76, 27.27], [-2.02, -2.8, 27.2], [-4.36, -2.06, 27.16], [-4.16, -3.58, 26.36], [-5.41, -5.64, 26.3], [-8.78, -2.09, 26.23], [-1.43, -2.58, 24.97], [-3.73, -1.83, 24.9], [-4.99, -3.88, 24.84], [-4.79, -5.4, 24.03], [-8.19, -1.86, 23.99], [-9.38, -3.91, 23.91], [-3.09, -1.64, 22.64], [-4.32, -3.62, 22.64], [-6.59, -2.88, 22.42], [-6.48, -4.43, 21.77], [-8.67, -3.7, 21.79], [-2.3, -2.92, 21.72], [-5.25, -5.57, 31.61], [-7.42, -4.78, 31.67], [-9.59, -3.98, 31.76], [-9.56, -5.57, 31.22], [-10.68, -7.58, 30.86], [-4.26, -6.8, 30.99], [-5.65, -7.31, 29.56], [-9.01, -3.77, 29.5], [-10.23, -5.81, 29.49], [-10.04, -7.34, 28.69], [-3.7, -6.6, 28.61], [-4.91, -8.64, 28.53], [-8.4, -3.55, 27.27], [-9.61, -5.59, 27.2], [-3.28, -4.85, 27.16], [-3.08, -6.37, 26.36], [-4.33, -8.43, 26.29], [-7.7, -4.89, 26.24], [-9.02, -5.37, 24.97], [-2.64, -4.62, 24.89], [-3.9, -6.67, 24.82], [-3.7, -8.19, 24.02], [-7.11, -4.66, 24.01], [-8.28, -6.7, 23.93], [-2.0, -4.4, 22.62], [-3.22, -6.42, 22.62], [-5.5, -5.65, 22.41], [-5.33, -7.2, 21.74], [-7.62, -6.43, 21.79], [-9.86, -5.7, 21.74], [-4.17, -8.37, 31.61], [-6.33, -7.57, 31.67], [-8.5, -6.78, 31.76], [-8.48, -8.36, 31.22], [-9.6, -10.37, 30.86], [-11.85, -9.59, 30.99], [-4.56, -10.11, 29.56], [-7.92, -6.56, 29.5], [-9.14, -8.6, 29.49], [-8.95, -10.13, 28.69], [-11.29, -9.39, 28.61], [-8.16, -0.26, 28.53], [-7.31, -6.34, 27.27], [-8.53, -8.38, 27.2], [-10.86, -7.64, 27.16], [-10.66, -9.16, 26.36], [-7.58, -0.05, 26.3], [-6.62, -7.68, 26.23], [-7.93, -8.16, 24.97], [-10.23, -7.41, 24.89], [-11.49, -9.46, 24.83], [-11.29, -10.99, 24.03], [-6.02, -7.46, 23.98], [-7.22, -9.5, 23.92], [-9.58, -7.18, 22.66], [-10.82, -9.21, 22.64], [-4.41, -8.46, 22.41], [-4.25, -10.01, 21.73], [-6.56, -9.22, 21.8], [-8.81, -8.48, 21.71], [-11.75, -11.16, 31.61], [-5.25, -10.36, 31.67], [-7.42, -9.57, 31.76], [-7.39, -11.16, 31.22], [-4.18, -1.99, 30.86], [-6.43, -1.22, 30.99], [-7.81, -1.73, 29.56], [-6.84, -9.35, 29.5], [-3.73, -0.23, 29.49], [-3.54, -1.75, 28.69], [-5.87, -1.01, 28.61], [-7.08, -3.05, 28.53], [-6.23, -9.14, 27.27], [-3.11, -0.0, 27.2], [-9.78, -10.43, 27.16], [-5.25, -0.79, 26.36], [-6.5, -2.84, 26.3], [-5.54, -10.47, 26.23], [-6.85, -10.96, 24.97], [-9.15, -10.19, 24.91], [-6.07, -1.09, 24.84], [-5.87, -2.61, 24.03], [-4.93, -10.25, 24.0], [-1.8, -1.12, 23.93], [-8.57, -9.96, 22.58], [-5.39, -0.84, 22.67], [-7.63, -0.08, 22.4], [-7.5, -1.62, 21.68], [-1.11, -0.88, 21.78], [-3.31, -0.08, 21.93]], "relaxed_positions_A": [[-8.65, -4.19, 6.64], [-6.48, -5.6, 7.79], [-6.48, -2.79, 7.78], [-4.32, -1.4, 8.9], [-6.5, -4.19, 10.28], [-8.67, -5.59, 11.44], [-8.67, -2.79, 11.44], [-6.5, -1.4, 12.69], [-8.67, -4.19, 13.94], [-6.98, -5.54, 15.68], [-6.51, -2.89, 15.15], [-4.34, -1.59, 16.41], [-7.63, -4.06, 18.05], [-9.42, -5.5, 19.55], [-8.02, -1.76, 19.51], [-5.35, -1.88, 20.05], [-4.31, -4.19, 6.64], [-10.82, -5.6, 7.79], [-2.15, -2.79, 7.78], [-8.65, -1.4, 8.9], [-2.17, -4.19, 10.28], [-4.33, -5.59, 11.44], [-4.33, -2.79, 11.44], [-2.17, -1.4, 12.69], [-4.33, -4.19, 13.94], [-10.68, -5.72, 15.08], [-2.14, -2.83, 15.16], [-8.66, -1.51, 16.55], [-2.29, -4.34, 17.51], [-5.02, -4.6, 17.79], [-3.47, -3.91, 20.01], [-2.1, -1.56, 19.21], [-8.65, -9.78, 6.64], [-2.15, -0.01, 7.79], [-6.48, -8.37, 7.78], [-4.32, -6.98, 8.9], [-6.5, -9.77, 10.28], [-4.33, 0.0, 11.44], [-8.67, -8.38, 11.44], [-6.5, -6.98, 12.69], [-8.67, -9.77, 13.94], [-6.48, -11.18, 15.21], [-6.56, -8.27, 15.07], [-4.42, -6.69, 15.97], [-6.49, -9.55, 17.53], [-8.54, -11.02, 18.62], [-8.21, -8.3, 19.49], [-5.78, -6.77, 19.43], [-4.31, -9.78, 6.64], [-6.48, -0.01, 7.79], [-10.82, -8.37, 7.78], [-8.65, -6.98, 8.9], [-10.84, -9.77, 10.28], [-8.67, 0.0, 11.44], [-4.33, -8.38, 11.44], [-10.84, -6.98, 12.69], [-4.33, -9.77, 13.94], [-6.46, -0.08, 15.16], [-10.87, -8.52, 15.53], [-8.82, -7.2, 16.91], [-11.11, -10.53, 17.9], [-4.89, -10.27, 19.66], [-3.95, -8.29, 18.04], [-10.98, -7.77, 20.15], [-6.3, -2.76, 31.62], [-8.47, -1.97, 31.67], [-1.97, -1.17, 31.76], [-1.95, -2.76, 31.22], [-3.06, -4.77, 30.86], [-5.31, -3.99, 30.99], [-6.7, -4.5, 29.56], [-1.39, -0.96, 29.5], [-2.61, -3.0, 29.5], [-2.42, -4.53, 28.69], [-4.76, -3.79, 28.61], [-5.96, -5.83, 28.53], [-0.78, -0.74, 27.28], [-1.99, -2.78, 27.21], [-4.33, -2.04, 27.16], [-4.14, -3.57, 26.37], [-5.39, -5.62, 26.3], [-8.77, -2.08, 26.23], [-1.38, -2.56, 24.98], [-3.7, -1.82, 24.9], [-4.95, -3.86, 24.85], [-4.76, -5.39, 24.03], [-8.15, -1.85, 24.01], [-9.36, -3.9, 23.93], [-3.06, -1.62, 22.64], [-4.33, -3.62, 22.62], [-6.61, -2.89, 22.46], [-6.52, -4.44, 21.79], [-8.69, -3.69, 21.79], [-2.3, -2.91, 21.73], [-5.22, -5.56, 31.62], [-7.39, -4.76, 31.67], [-9.56, -3.97, 31.76], [-9.53, -5.56, 31.22], [-10.65, -7.56, 30.86], [-4.23, -6.78, 30.99], [-5.62, -7.3, 29.56], [-8.98, -3.75, 29.5], [-10.2, -5.8, 29.5], [-10.01, -7.32, 28.69], [-3.67, -6.58, 28.61], [-4.88, -8.62, 28.53], [-8.37, -3.53, 27.28], [-9.58, -5.57, 27.21], [-3.25, -4.83, 27.16], [-3.06, -6.36, 26.37], [-4.3, -8.41, 26.29], [-7.69, -4.88, 26.24], [-8.98, -5.35, 24.98], [-2.62, -4.61, 24.89], [-3.86, -6.65, 24.82], [-3.68, -8.18, 24.03], [-7.06, -4.64, 24.03], [-8.27, -6.69, 23.93], [-1.98, -4.39, 22.63], [-3.23, -6.43, 22.61], [-5.5, -5.65, 22.4], [-5.34, -7.2, 21.73], [-7.64, -6.43, 21.77], [-9.84, -5.68, 21.77], [-4.14, -8.35, 31.62], [-6.3, -7.55, 31.67], [-8.47, -6.76, 31.76], [-8.45, -8.35, 31.22], [-9.57, -10.35, 30.86], [-11.81, -9.58, 30.99], [-4.53, -10.09, 29.56], [-7.89, -6.55, 29.5], [-9.11, -8.59, 29.5], [-8.92, -10.12, 28.69], [-11.26, -9.37, 28.61], [-8.13, -0.24, 28.53], [-7.28, -6.33, 27.28], [-8.5, -8.36, 27.21], [-10.83, -7.62, 27.16], [-10.64, -9.15, 26.37], [-7.56, -0.03, 26.3], [-6.6, -7.67, 26.23], [-7.89, -8.15, 24.97], [-10.19, -7.39, 24.9], [-11.44, -9.45, 24.83], [-11.27, -10.98, 24.03], [-5.98, -7.44, 23.98], [-7.19, -9.49, 23.92], [-9.56, -7.17, 22.66], [-10.82, -9.19, 22.63], [-4.45, -8.47, 22.44], [-4.24, -10.0, 21.72], [-6.58, -9.22, 21.78], [-8.78, -8.47, 21.73], [-11.72, -11.14, 31.62], [-5.22, -10.34, 31.67], [-7.39, -9.55, 31.76], [-7.36, -11.14, 31.22], [-4.15, -1.97, 30.86], [-6.4, -1.2, 30.99], [-7.78, -1.71, 29.56], [-6.81, -9.34, 29.5], [-3.7, -0.21, 29.5], [-3.5, -1.74, 28.69], [-5.84, -1.0, 28.61], [-7.05, -3.04, 28.53], [-6.2, -9.12, 27.28], [-3.08, 0.01, 27.21], [-9.75, -10.42, 27.16], [-5.22, -0.77, 26.37], [-6.47, -2.83, 26.3], [-5.51, -10.46, 26.22], [-6.8, -10.94, 24.97], [-9.12, -10.19, 24.9], [-6.03, -1.07, 24.85], [-5.85, -2.6, 24.05], [-4.89, -10.24, 24.0], [-1.77, -1.11, 23.94], [-8.54, -9.97, 22.57], [-5.37, -0.84, 22.66], [-7.63, -0.08, 22.41], [-7.5, -1.62, 21.7], [-1.13, -0.89, 21.77], [-3.32, -0.1, 21.87]], "largest_force_eV_per_A": 0.063}, "notes_on_the_results": {"warnings": ["The joined cell has rearranged, moving an atom of Au in AuSn by 1.8 Å, and another search could end elsewhere."]}, "run_times": ["structure search with the learned potential PET-MAD and D3 (184 atoms): 476 s on 16 vCPUs (AMD EPYC).", "r²SCAN+rVV10 relaxation of a slab in our DFT code, 3 runs (64 to 184 atoms): 40 to 399 s each on 16 vCPUs (AMD EPYC).", "r²SCAN+rVV10 single point of a slab in our DFT code (184 atoms): 231 s on 60 vCPUs (Intel Xeon).", "r²SCAN+rVV10 single point of a slab in our DFT code, 2 runs (64 to 120 atoms): 121 to 137 s each on 16 vCPUs (AMD EPYC)."]}